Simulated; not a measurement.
{"property": "migration barrier, by several methods", "host": "BN", "host_structure": "zinc-blende", "defect": "interstitial F", "charge": 1, "unpaired_electrons": 0, "definition": "The highest point of the lowest path that was found on which the guest can travel without end in at least one direction, counted from the defect's lowest form (a form is a relaxed local minimum), at a fixed charge and spin. As for diffusion in equilibrium, the path needn't pass through that form, though a guest that starts there has to get out of it first. The guest may take a host atom's site while that atom stays beside it (within 3.3 Å for the lowest form, unless the path has a lower one, and about 4.7 Å on the way, or 0.3 Å more in the larger cell). It leaves out the energy to form the defect, and any trapping at others. That path is r²SCAN's, for travel in all three dimensions. A rough first look in r²SCAN tried the charges +1 and −1. This one was taken as the lowest of those over part of the gap. It needn't be the stable one at a given Fermi level.", "in_every_method": "The structures are r²SCAN's, in fixed supercells on the host's r²SCAN lattice, and the other methods' values are at those. A method shares the doubts of those that it builds on. There is no zero-point, thermal or spin–orbit term, and the two functionals have no added dispersion term. The values are for supercells with no spin polarisation, and a state with opposite moments on two parts of the defect can be lower. A charged cell has a uniform background, and no correction, which would nearly cancel in a barrier.", "check_against_measurements": "Only the two functionals were set against measurements of anything like this defect. The search can miss a lower form or path, which no later method would mend, and a measured barrier can include trapping or be along a harder direction.", "methods": [{"method": "r²SCAN", "program": "dft", "how": "Plane-wave PAW DFT, on the host's r²SCAN lattice, with the supercell fixed and all atoms free. Forms were relaxed from many starts and joined by climbing-image elastic bands, in r²SCAN at 420 eV, in 128 sites with one mean-value k-point. The search then went on from its low forms and hops in 432 sites with the Γ point. In all it took 69 relaxations and 60 bands in r²SCAN. r²SCAN's barrier is from single points on the deciding structures, at 520 eV with one mean-value k-point. Those runs were made earlier, and aren't among the times below.", "known_error": "It missed 10 loosely measured barriers of interstitials, most in nitrides, by 0.43 eV on average (at worst 1.15 too low).", "doubts": ["Some of these results are doubtful; see the notes after them."], "barrier_eV": 1.57, "notes_on_the_results": {"doubts": ["r²SCAN's barrier changed by +0.38 eV from the smaller supercell to the larger, so it may not be converged in the cell's size."]}}, {"method": "HSE06", "program": "dft", "how": "r²SCAN's value, plus the change from r²SCAN to HSE06 in self-consistent single points, in 128 sites at 520 eV with one mean-value k-point.", "known_error": "With its own structures it did about as well as r²SCAN on those.", "doubts": ["Some of these results are doubtful; see the notes after them."], "barrier_eV": 2.1, "notes_on_the_results": {"doubts": ["r²SCAN's value in the smaller cell, where this and the later corrections are taken, differs from the larger cell's by 0.23 eV."]}}, {"method": "RPA+ on r²SCAN's orbitals", "program": "dft", "how": "r²SCAN's value, plus the change from r²SCAN to exact exchange with random-phase correlation and a local short-range correction, evaluated once on r²SCAN's orbitals. That is for the whole cell of 128 sites at 500 eV, without the cores' correlation, at the one k-point (½, ½, 0).", "known_error": "It wasn't checked on this sort of defect, and was no nearer than r²SCAN to other guests' measured barriers. Another k-point moved its change by up to 0.24 eV in a test with a small gap, and by 0.03 or less in four others.", "barrier_eV": 1.81, "each_run_with_its_scf": ["15.1 minutes on 32 vCPUs, with 21 GiB", "14.5 minutes on 32 vCPUs, with 21 GiB"]}, {"method": "RPA+ on HSE06's orbitals", "program": "dft", "how": "HSE06's value, plus the change from HSE06 to exact exchange with random-phase correlation and a local short-range correction, evaluated once on HSE06's orbitals. That is for the whole cell of 128 sites at 500 eV, without the cores' correlation, at the one k-point (½, ½, 0).", "known_error": "It wasn't checked on this sort of defect, and was no nearer than r²SCAN to other guests' measured barriers. Other k-points moved its change by up to 0.05 eV in five hops in Si and Ge.", "doubts": ["Some of these results are doubtful; see the notes after them."], "barrier_eV": 1.85, "each_run_with_its_scf": ["18.3 minutes on 32 vCPUs, with 27 GiB", "15.2 minutes on 32 vCPUs, with 27 GiB"], "notes_on_the_results": {"doubts": ["The program warned of gap_may_close, as given below."]}}, {"method": "CCSD(T) embedded in RPA+", "program": "dft", "how": "The value in RPA+ on HSE06's orbitals, plus the change when coupled cluster with singles, doubles and perturbative triples replaces it for 38 electrons on and around 1 F, 6 B and 4 N, in the same cell and at the same k-point. It keeps about 8 to 11 virtual natural orbitals for each occupied one, with an MP2 correction for more. The rest of the crystal stays in RPA+.", "known_error": "It wasn't checked on this sort of defect, and was no nearer than r²SCAN to other guests' measured barriers. A larger region or more virtual orbitals moved it by up to 0.03 eV in five simple closed-shell hops.", "doubts": ["Some of these results are doubtful; see the notes after them."], "barrier_eV": 1.76, "each_run_with_its_scf_and_rpa": ["28.3 minutes on 32 vCPUs, with 27 GiB", "29.0 minutes on 32 vCPUs, with 27 GiB"], "notes_on_the_results": {"doubts": ["A doubles amplitude reaches 0.22, so one determinant may be a poor start.", "The program warned of gap_may_close, as given below."]}}], "warnings_in_those_runs": {"gap_may_close": "In an SCF for embedding: The band gap may be spurious or overestimated because this calculation uses exact exchange with too few k-points.", "correlation_precision": "With these settings, the correlated method runs partly below double precision."}, "structures": {"about": "r²SCAN's places in the smaller cell, in Å, of the atoms near the change, at the minimum and then at the saddle, where like atoms are paired by nearness. The saddle needn't lie beside the minimum, so the arrows needn't show a single hop, and an atom's periodic image may be nearer to the guest than the place that is shown. A star marks CCSD(T)'s region.", "unit_cell_ang": [[3.61, 0.0, 0.0], [0.0, 3.61, 0.0], [0.0, 0.0, 3.61]], "supercell_ang": [[0.0, 7.219, 7.219], [7.219, 0.0, 7.219], [7.219, 7.219, 0.0]], "atoms": ["F* 0.00 0.00 0.00 → 0.29 -0.28 -0.01", "B* 0.57 -0.56 -1.11 → 0.29 -0.28 -1.32", "N* 1.34 -1.33 0.01 → 1.48 -1.47 0.27", "N* -0.93 0.94 0.33 → -0.90 0.91 0.27", "N* -0.57 -1.23 -1.78 → -0.63 -1.20 -1.83", "N* 1.24 0.58 -1.78 → 1.21 0.64 -1.83", "B* 2.19 -2.18 -0.85 → 2.15 -2.15 -0.84", "B* 0.31 -2.12 0.96 → 0.34 -2.16 1.04", "B* 2.12 -0.30 0.96 → 2.17 -0.33 1.04", "B* -1.67 -0.24 1.11 → -1.59 -0.23 1.04", "B* 0.25 1.68 1.11 → 0.24 1.60 1.04", "N 3.03 -3.03 0.08 → 3.04 -3.03 0.10", "B 0.31 -2.14 -2.67 → 0.31 -2.13 -2.68", "B 2.15 -0.30 -2.67 → 2.14 -0.30 -2.68", "N -0.63 -1.15 1.88 → -0.60 -1.17 1.89", "N 1.16 0.63 1.88 → 1.18 0.61 1.89", "B -1.50 -0.28 -2.64 → -1.56 -0.26 -2.68", "B 0.29 1.51 -2.64 → 0.27 1.57 -2.68", "N 3.00 -1.18 1.89 → 3.04 -1.20 1.94", "N 1.19 -2.99 1.89 → 1.21 -3.04 1.94", "B -1.60 1.60 -0.84 → -1.58 1.58 -0.84", "N 1.22 -3.03 -1.75 → 1.20 -3.00 -1.74", "N 3.04 -1.21 -1.75 → 3.01 -1.19 -1.74", "N 3.00 0.61 0.08 → 2.99 0.60 0.08", "N -0.60 -2.99 0.08 → -0.59 -2.98 0.08", "N 1.21 -1.20 -3.55 → 1.20 -1.20 -3.56", "N -0.61 0.62 -3.53 → -0.62 0.63 -3.56", "B 2.09 1.50 -0.81 → 2.09 1.52 -0.80", "B -1.50 -2.09 -0.81 → -1.51 -2.08 -0.80", "B 2.09 -3.90 0.99 → 2.10 -3.91 1.01", "B 3.90 -2.09 0.99 → 3.92 -2.10 1.01", "N -2.41 -1.15 0.09 → -2.41 -1.16 0.08", "N 1.16 2.42 0.09 → 1.17 2.42 0.08", "B 2.09 -2.08 2.80 → 2.11 -2.10 2.83", "B 0.28 -0.27 2.79 → 0.29 -0.28 2.80", "B 3.91 -0.29 -0.83 → 3.90 -0.29 -0.82", "N -2.41 0.62 -1.72 → -2.43 0.63 -1.74", "N -0.61 2.42 -1.72 → -0.62 2.44 -1.74", "B 0.30 -3.90 -0.83 → 0.30 -3.89 -0.82", "B 0.30 -0.29 -4.44 → 0.29 -0.28 -4.45", "N -2.50 0.65 1.97 → -2.46 0.63 1.94", "N -0.64 2.51 1.97 → -0.63 2.47 1.94"]}, "run_times": ["r²SCAN single point, in the DFT code, 3 runs (129 atoms): 8 to 9 s each on 16 vCPUs (AMD EPYC).", "HSE06 single point, in the DFT code, 2 runs (129 atoms): 26 to 27 s each on 16 vCPUs (AMD EPYC).", "RPA+ single point on r²SCAN's orbitals, in the DFT code, 2 runs (129 atoms): 873 to 909 s each on 32 vCPUs (AMD EPYC).", "RPA+ single point on HSE06's orbitals, in the DFT code, 2 runs (129 atoms): 912 to 1,101 s each on 32 vCPUs (AMD EPYC).", "CCSD(T) within RPA+ single point on HSE06's orbitals, in the DFT code, 2 runs (129 atoms): 1,698 to 1,740 s each on 32 vCPUs (AMD EPYC)."]}